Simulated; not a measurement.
{"formula": "SrAg2Sn2", "space_group": "I4/mmm", "property": "Bader charges", "method": {"name": "r²SCAN, with Bader's analysis of the density", "program": "our DFT code", "known_error": "In our tests on over 100 crystals, our DFT code's and VASP's mean charges of an element differed by 0.01 e in the median, and by about 0.3 e at most, in perchlorates, where our DFT code's match a calculation with all the electrons."}, "notes": ["A Bader charge is not an oxidation state: in a salt it's usually smaller, and in an alloy it also counts how the atoms share the space.", "Our own script averages the atoms' charges, and gives any maximum of the density on a bond between two like atoms of a non-metal or metalloid to those atoms.", "Electrons between the atoms, as in an electride, count as an atom's unless the density has a maximum there.", "The values leave out spin–orbit coupling."], "structure": {"cell": {"a": 4.698, "c": 11.632}, "sites": [["Sr", "2a", 0, 0, 0], ["Ag", "4d", 0, 0.5, 0.25], ["Sn", "4e", 0, 0, 0.3787]], "relaxed_in": "r²SCAN", "starting_structure": "a measured one from the Crystallography Open Database"}, "values": {"mean_charges_e": {"Sr": 1.42, "Ag": -0.39, "Sn": -0.32}, "mean_basin_volumes_Å3": {"Sr": 21.1, "Ag": 24.1, "Sn": 29.6}}, "ground_state": {"method": "r²SCAN", "program": "our DFT code", "energy_above_hull_meV_per_atom": 0, "magnetic_order": "none"}, "run_times": {"this_property": ["Our DFT code, r²SCAN single point with Bader charges (5 atoms, 864 k-points): 12 s on 4 vCPUs (AMD EPYC)."]}}